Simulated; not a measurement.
{"formula": "Fe3Cu", "space_group": "Cmmm", "property": "magnetic ground state among collinear orders", "method": {"name": "r²SCAN", "program": "dft", "known_error": "On metals of V to Ni other than oxides and halides in our tests, it told rightly whether a magnet has a net moment or is an antiferromagnet in 82 of 96, made strong magnets' net moments 14% too large on average, and gave moments to 13 of 22 that have no magnetic order. Its competing phases and elements may have used any of our builds. Put on one zero, their energies agreed within 0.13 meV per atom in nine of ten, but about one magnetic run in fifty ended in another state."}, "notes": ["The moments are spins alone, and a site's is that within a sphere whose radius is about 0.4 of its atom's shortest bond.", "A label such as Fe1 counts that element's sites, in the structure's order.", "Moments that are too large can reverse the polarisation's sign, as they do in iron.", "r²SCAN puts the magnetic metals Cr, Fe and Co too low in energy beside many of their compounds, so one that has been made can seem unstable, most of all where that element is among its competing phases.", "In our tests r²SCAN made most magnetic metals' net moments too large, a few by over half. A weak moment can be several times too large, and even a large one may not be real."], "caution": "Some of these results are doubtful; see the notes after them.", "values": {"magnetic_order": "ferromagnetic", "kind_of_order_is_decided_in_this_method": true, "net_moment_μB_per_formula_unit": 8.09, "magnetisation_T": 2.01, "site_moments_μB": {"Fe1": 2.76, "Fe2": 2.83, "Cu": 0.08}, "spin_polarisation_at_fermi_level_percent": -39, "list_of_orders": [{"order": "parallel spins", "energy_meV_per_magnetic_atom": 0}, {"order": "spins opposed in none of the Fe1–Fe1 pairs at 2.46 Å, none of the Fe1–Fe2 pairs at 2.48 Å and all of the Fe2–Fe2 pairs at 4.11 Å", "energy_meV_per_magnetic_atom": 24}, {"order": "spins opposed in none of the Fe1–Fe1 pairs at 2.46 Å, half of the Fe1–Fe2 pairs at 2.48 Å and all of the Fe2–Fe2 pairs at 4.11 Å", "energy_meV_per_magnetic_atom": 155}, {"order": "spins opposed in all of the Fe1–Fe1 pairs at 2.46 Å, none of the Fe1–Fe2 pairs at 2.48 Å and all of the Fe2–Fe2 pairs at 4.11 Å", "energy_meV_per_magnetic_atom": 413}]}, "structure": {"cell": {"a": 2.896, "b": 3.981, "c": 8.133}, "sites": [["Fe", "2a", 0, 0, 0], ["Fe", "4l", 0, 0.5, 0.2478], ["Cu", "2d", 0, 0, 0.5]], "relaxed_in": "r²SCAN", "starting_structure": "a calculated one from the Alexandria database"}, "ground_state": {"method": "r²SCAN", "program": "dft", "energy_above_hull_meV_per_atom": 50}, "notes_on_the_results": {"notes": ["By their coarse meshes of k-points, the list's energies can be several meV off.", "The polarisation is averaged over about 0.1 eV, and is negative since it favours the minority spin.", "Learned potentials relaxed some other structures of this formula and put them higher, and DFT didn't calculate them, so one may still be lower.", "This is the lowest state found from 15 collinear starts. The list's distances and energies, per Fe, are from rougher runs with fewer k-points, on the structure relaxed from parallel spins. With the two compared states relaxed and with the full k-points, the best other state lies 22 meV per Fe higher. The list leaves out further states, from +189 up."]}}